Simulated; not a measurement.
{"material": "ScRu on diamond(001)", "family": "contacts to diamond", "design": {"semiconductor": "diamond", "face": "(001)", "contact": "ScRu", "termination": null}, "name": "ScRu on diamond(001)", "semiconductor": "diamond", "semiconductor_face": "(001)", "contact": "ScRu", "contact_structure": "relaxed from COD 1523180", "contact_space_group": "Pm-3m", "spin": "none, so any magnetic order is left out", "terminating_element": null, "segregated_element": null, "method": "Periodic cells of alternating semiconductor and contact, each with two interfaces and its own orientation of the contact, which takes the strain. The learned potential PET-MAD chose each cell's endings and arrangement. Our DFT code then relaxed all but the semiconductor's middle in r²SCAN (PAW, 480 eV). A barrier joins r²SCAN's Fermi level to the bulk's HSE06 band edges through the electrostatic potential in that middle, with spin–orbit coupling in the valence edge. It and the interface energy are means of the cell's two interfaces. The interface energy is against the bulk semiconductor and the strained contact, whose strain energy is the learned potential's, at the chemical potentials given, which are in the middle of any range that is left free, and against the pure element for any added atoms. That with no reservoir has each cell at the potentials that favour it least, of those that the two crystals allow. A relaxation has settled once its forces are under 0.12 eV/Å and the next step promises under 0.03 eV, or once they are under 0.35 eV/Å and two steps have gained under 0.03 eV.", "check_against_measurements": {"summary": "This method failed its comparison with measurements on such contacts. Against published hole barriers of 38 contacts on bare or terminated diamond, it was 0.62 eV off (root mean square), and 0.31 eV too high on average. The difference between two contacts or terminations was 0.66 eV off, which ties with the 0.67 eV of predicting none. Compounds and interface energies are unchecked. That comparison came before terminated faces were made to keep their order, and a rerun of most of those cases was no better. The calculated gap is 5.30 eV, against a measured 5.47 (as quoted by Baumann and Nemanich, Journal of Applied Physics 83, 2072, 1998). So these values are this method's, and aren't known to be a real contact's.", "properties": {}}, "notes": ["with one cell, the barrier is that of the arrangement found, and another search could give a different one", "every interface is clean and at 0 K; the search lets the outer 3 to 4 Å of each crystal mix, which for a reactive metal can take up most or all of the contact, as that may be only 11 Å thick", "the search is short and can miss the lowest arrangement, and the barriers have no image lowering or band bending", "the k-mesh is shifted to leave out the zone's centre, so states at a band's very edge aren't sampled; a negative barrier means that the Fermi level lies in the band, and its size is rough", "VASP supplied the band edges' small steps from the k-mesh to the true extrema, and the spin–orbit shift"], "electron_barrier_eV": 4.23, "hole_barrier_eV": 1.07, "hse06_band_gap_eV": 5.3, "interface_energy_J_per_m2": 3.12, "interface_energy_with_no_reservoir_J_per_m2": 3.57, "values_are": "means over the cells", "cells_without_a_result": 0, "barrier_standard_error_eV": 0.14, "barrier_standard_error_is": "from the 0.14 eV by which such a contact's cells usually scatter", "chemical_potentials_against_the_elements_eV": {"C": 0.0, "Sc": -0.58, "Ru": -0.58}, "cells": [{"contact_face": "(100)", "contact_strains_percent": [-0.3, -0.3], "area_angstrom2": 50.7, "formula": "C168Ru20Sc25", "electron_barrier_eV": 4.23, "hole_barrier_eV": 1.07, "interface_energy_J_per_m2": 3.12, "k_mesh": [4, 4, 1], "largest_force_eV_per_angstrom": 0.18, "relaxation_settled": true, "thickest_mixed_layer_angstrom": 0.0, "contact_atoms": 45, "contact_atoms_over_3.6_angstrom_from_the_semiconductors": 27, "structure_from_the_learned_potential": {"lattice_angstrom": [[5.035, 5.035, 0.0], [-5.035, 5.035, 0.0], [2.226, 1.76, 34.203]], "species": ["Sc", "Sc", "Sc", "Sc", "Sc", "Ru", "Ru", "Ru", "Ru", "Ru", "Sc", "Sc", "Sc", "Sc", "Sc", "C", "C", "C", "C", "C", "C", "C", "C", "C", "C", "C", "C", "C", "C", "C", "C", "C", "C", "C", "C", "C", "C", "C", "C", "C", "C", "C", "C", "C", "C", "C", "C", "C", "C", "C", "C", "C", "C", "C", "C", "C", "C", "C", "C", "C", "C", "C", "C", "C", "C", "C", "C", "C", "C", "C", "C", "C", "C", "C", "C", "C", "C", "C", "C", "C", "C", "C", "C", "C", "C", "C", "C", "C", "C", "C", "C", "C", "C", "C", "C", "C", "C", "C", "C", "C", "C", "C", "C", "C", "C", "C", "C", "C", "C", "C", "C", "C", "C", "C", "C", "C", "C", "C", "C", "C", "C", "C", "C", "C", "C", "C", "C", "C", "C", "C", "C", "C", "C", "C", "C", "C", "C", "C", "C", "C", "C", "C", "C", "C", "C", "C", "C", "C", "C", "C", "C", "C", "C", "C", "C", "C", "C", "C", "C", "C", "C", "C", "C", "C", "C", "C", "C", "C", "C", "C", "C", "C", "C", "C", "C", "C", "C", "C", "C", "C", "C", "C", "C", "Sc", "Sc", "Sc", "Sc", "Sc", "Ru", "Ru", "Ru", "Ru", "Ru", "Sc", "Sc", "Sc", "Sc", "Sc", "Ru", "Ru", "Ru", "Ru", "Ru", "Sc", "Sc", "Sc", "Sc", "Sc", "Ru", "Ru", "Ru", "Ru", "Ru"], "cartesian_positions_angstrom": [[1.038, 1.766, -13.936], [-0.984, 5.776, -13.936], [-2.004, 2.759, -13.924], [2.057, 4.785, -13.924], [0.028, 8.807, -13.918], [0.019, 3.775, -12.38], [-1.96, 7.782, -12.343], [-3.026, 4.805, -12.339], [0.972, 6.787, -12.304], [4.111, 5.798, -12.305], [1.042, 2.026, -10.723], [-0.978, 5.535, -10.716], [-2.153, 2.728, -10.684], [0.018, 8.817, -10.668], [2.2, 4.84, -10.682], [-3.349, 3.772, -8.853], [3.361, 3.788, -8.85], [1.689, 3.746, -8.839], [-1.678, 3.815, -8.835], [3.314, 6.293, -8.831], [1.718, 6.296, -8.831], [-1.726, 6.319, -8.793], [-3.301, 6.274, -8.786], [1.343, 5.022, -8.043], [-1.332, 2.532, -8.048], [-3.676, 5.026, -8.025], [3.688, 5.043, -8.029], [1.352, 7.555, -8.031], [-1.351, 7.569, -8.021], [-1.355, 5.044, -8.013], [1.367, 2.516, -8.013], [5.038, 5.042, -7.216], [0.008, 2.521, -7.216], [0.006, 7.555, -7.208], [0.001, 5.035, -7.214], [2.519, 5.042, -7.028], [-2.509, 2.522, -7.027], [-2.521, 5.023, -7.006], [2.531, 2.534, -7.002], [-0.002, 1.265, -6.283], [0.012, 6.294, -6.29], [0.0, 3.781, -6.282], [0.002, 8.82, -6.284], [2.523, 6.296, -6.18], [2.519, 3.786, -6.172], [-2.511, 3.773, -6.166], [-2.518, 6.296, -6.173], [1.246, 3.78, -5.332], [-1.243, 8.811, -5.336], [-1.239, 6.298, -5.344], [-1.241, 1.262, -5.333], [1.251, 6.305, -5.337], [1.244, 1.259, -5.334], [-1.237, 3.784, -5.333], [1.245, 8.813, -5.337], [-1.244, 2.527, -4.449], [1.247, 5.045, -4.445], [-3.79, 5.034, -4.448], [1.245, 2.514, -4.444], [1.242, 7.562, -4.449], [3.792, 5.034, -4.452], [-1.243, 7.553, -4.448], [-1.247, 5.041, -4.448], [0.0, 0.0, -3.561], [0.0, 2.518, -3.561], [-2.518, 2.518, -3.561], [-2.518, 5.036, -3.561], [2.518, 2.518, -3.561], [2.518, 5.036, -3.561], [0.0, 5.036, -3.561], [0.0, 7.553, -3.561], [0.0, 1.259, -2.67], [0.0, 3.777, -2.67], [-2.518, 3.777, -2.67], [-2.518, 6.294, -2.67], [2.518, 3.777, -2.67], [2.518, 6.294, -2.67], [0.0, 6.294, -2.67], [0.0, 8.812, -2.67], [-3.777, 3.777, -1.78], [1.259, 1.259, -1.78], [-1.259, 1.259, -1.78], [-1.259, 3.777, -1.78], [-1.259, 6.294, -1.78], [3.777, 3.777, -1.78], [1.259, 3.777, -1.78], [1.259, 6.294, -1.78], [-3.777, 5.036, -0.89], [1.259, 2.518, -0.89], [-1.259, 2.518, -0.89], [-1.259, 5.036, -0.89], [-1.259, 7.553, -0.89], [3.777, 5.036, -0.89], [1.259, 5.036, -0.89], [1.259, 7.553, -0.89], [-2.518, 2.518, 0.0], [-2.518, 5.036, 0.0], [0.0, 0.0, 0.0], [0.0, 2.518, 0.0], [0.0, 5.036, 0.0], [0.0, 7.553, 0.0], [2.518, 2.518, 0.0], [2.518, 5.036, 0.0], [-2.518, 3.777, 0.89], [-2.518, 6.294, 0.89], [0.0, 1.259, 0.89], [0.0, 3.777, 0.89], [0.0, 6.294, 0.89], [0.0, 8.812, 0.89], [2.518, 3.777, 0.89], [2.518, 6.294, 0.89], [-1.259, 1.259, 1.78], [-1.259, 3.777, 1.78], [-3.777, 3.777, 1.78], [1.259, 1.259, 1.78], [1.259, 3.777, 1.78], [1.259, 6.294, 1.78], [-1.259, 6.294, 1.78], [3.777, 3.777, 1.78], [-1.259, 2.518, 2.67], [-1.259, 5.036, 2.67], [-3.777, 5.036, 2.67], [1.259, 2.518, 2.67], [1.259, 5.036, 2.67], [1.259, 7.553, 2.67], [-1.259, 7.553, 2.67], [3.777, 5.036, 2.67], [0.0, 0.0, 3.561], [0.0, 2.518, 3.561], [-2.518, 2.518, 3.561], [-2.518, 5.036, 3.561], [2.518, 2.518, 3.561], [2.518, 5.036, 3.561], [0.0, 5.036, 3.561], [0.0, 7.553, 3.561], [-2.526, 3.759, 4.442], [2.517, 3.764, 4.455], [-0.005, 3.764, 4.445], [-0.003, 6.303, 4.448], [2.522, 6.31, 4.45], [-2.523, 6.307, 4.442], [-0.008, 1.28, 4.445], [-0.006, 8.792, 4.445], [1.251, 3.762, 5.33], [1.255, 1.28, 5.331], [1.256, 8.793, 5.332], [1.254, 6.304, 5.331], [-1.258, 8.804, 5.338], [-1.268, 3.763, 5.333], [-1.255, 1.272, 5.339], [-1.265, 6.305, 5.341], [1.251, 5.031, 6.178], [3.771, 5.039, 6.173], [-3.769, 5.037, 6.159], [-1.265, 5.033, 6.187], [1.257, 7.547, 6.278], [1.258, 2.524, 6.28], [-1.261, 2.517, 6.282], [-1.267, 7.558, 6.288], [2.508, 5.044, 7.015], [0.014, 10.069, 7.0], [-2.522, 5.042, 7.025], [-0.005, 5.039, 7.026], [2.511, 7.555, 7.204], [-0.003, 7.562, 7.209], [-0.001, 2.515, 7.209], [2.51, 2.528, 7.218], [-0.01, 1.165, 8.012], [2.519, 3.876, 8.018], [2.501, 6.204, 8.032], [-2.521, 3.868, 8.022], [-0.01, 6.211, 8.022], [0.017, 3.861, 8.039], [0.012, 8.914, 8.023], [-2.546, 6.216, 8.041], [3.754, 5.832, 8.789], [3.794, 4.254, 8.788], [-1.264, 4.242, 8.82], [-1.265, 5.84, 8.823], [1.294, 4.205, 8.836], [-3.82, 5.874, 8.842], [-3.767, 4.202, 8.85], [1.237, 5.879, 8.85], [1.267, 7.54, 10.666], [-2.719, 5.369, 10.682], [0.206, 4.679, 10.684], [3.019, 3.503, 10.718], [-0.506, 1.484, 10.734], [-0.767, 6.59, 12.308], [-1.758, 3.455, 12.314], [2.284, 5.552, 12.344], [0.228, 9.522, 12.347], [1.258, 2.508, 12.382], [1.255, 7.541, 13.918], [-2.768, 5.511, 13.926], [0.241, 4.536, 13.924], [3.26, 3.514, 13.936], [-0.75, 1.495, 13.939], [1.252, 2.504, 15.518], [0.248, 9.556, 15.507], [-0.761, 6.533, 15.498], [-1.77, 3.511, 15.5], [2.255, 5.524, 15.502], [-0.767, 1.5, 17.105], [3.265, 3.512, 17.102], [-2.778, 5.53, 17.104], [1.25, 7.543, 17.097], [0.244, 4.519, 17.102], [1.248, 2.506, 18.713], [0.239, 9.562, 18.7], [-0.766, 6.532, 18.698], [-1.777, 3.516, 18.707], [2.253, 5.528, 18.691]]}, "structure_relaxed_in_r2scan": {"lattice_angstrom": [[5.035, 5.035, 0.0], [-5.035, 5.035, 0.0], [2.247, 1.757, 33.98]], "species": ["Sc", "Sc", "Sc", "Sc", "Sc", "Ru", "Ru", "Ru", "Ru", "Ru", "Sc", "Sc", "Sc", "Sc", "Sc", "C", "C", "C", "C", "C", "C", "C", "C", "C", "C", "C", "C", "C", "C", "C", "C", "C", "C", "C", "C", "C", "C", "C", "C", "C", "C", "C", "C", "C", "C", "C", "C", "C", "C", "C", "C", "C", "C", "C", "C", "C", "C", "C", "C", "C", "C", "C", "C", "C", "C", "C", "C", "C", "C", "C", "C", "C", "C", "C", "C", "C", "C", "C", "C", "C", "C", "C", "C", "C", "C", "C", "C", "C", "C", "C", "C", "C", "C", "C", "C", "C", "C", "C", "C", "C", "C", "C", "C", "C", "C", "C", "C", "C", "C", "C", "C", "C", "C", "C", "C", "C", "C", "C", "C", "C", "C", "C", "C", "C", "C", "C", "C", "C", "C", "C", "C", "C", "C", "C", "C", "C", "C", "C", "C", "C", "C", "C", "C", "C", "C", "C", "C", "C", "C", "C", "C", "C", "C", "C", "C", "C", "C", "C", "C", "C", "C", "C", "C", "C", "C", "C", "C", "C", "C", "C", "C", "C", "C", "C", "C", "C", "C", "C", "C", "C", "C", "C", "C", "Sc", "Sc", "Sc", "Sc", "Sc", "Ru", "Ru", "Ru", "Ru", "Ru", "Sc", "Sc", "Sc", "Sc", "Sc", "Ru", "Ru", "Ru", "Ru", "Ru", "Sc", "Sc", "Sc", "Sc", "Sc", "Ru", "Ru", "Ru", "Ru", "Ru"], "cartesian_positions_angstrom": [[1.031, 1.765, -13.816], [-1.012, 5.791, -13.816], [-2.021, 2.768, -13.834], [2.041, 4.787, -13.836], [0.01, 8.814, -13.777], [0.006, 3.779, -12.279], [-1.964, 7.764, -12.209], [-3.053, 4.823, -12.209], [0.963, 6.759, -12.2], [4.088, 5.83, -12.2], [0.974, 2.097, -10.61], [-0.951, 5.446, -10.598], [-2.201, 2.721, -10.66], [0.004, 8.808, -10.543], [2.214, 4.829, -10.662], [-3.35, 3.773, -8.863], [3.352, 3.782, -8.863], [1.661, 3.745, -8.836], [-1.661, 3.809, -8.835], [3.366, 6.287, -8.864], [1.667, 6.301, -8.864], [-1.743, 6.327, -8.774], [-3.295, 6.263, -8.774], [1.33, 5.028, -8.045], [-1.332, 2.525, -8.045], [-3.678, 5.02, -8.02], [3.694, 5.043, -8.04], [1.342, 7.548, -8.04], [-1.357, 7.57, -8.023], [-1.342, 5.04, -8.006], [1.344, 2.514, -8.005], [5.04, 5.032, -7.216], [0.002, 2.514, -7.212], [-0.005, 7.556, -7.217], [-0.002, 5.042, -7.208], [2.516, 5.04, -7.044], [-2.516, 2.513, -7.043], [-2.518, 5.023, -7.01], [2.52, 2.53, -7.01], [-0.001, 1.256, -6.289], [0.002, 6.3, -6.286], [-0.0, 3.776, -6.287], [0.001, 8.811, -6.288], [2.521, 6.294, -6.189], [2.514, 3.785, -6.178], [-2.513, 3.769, -6.177], [-2.521, 6.294, -6.173], [1.243, 3.781, -5.339], [-1.245, 8.812, -5.342], [-1.246, 6.295, -5.342], [-1.243, 1.256, -5.342], [1.248, 6.296, -5.344], [1.242, 1.26, -5.337], [-1.243, 3.776, -5.338], [1.246, 8.809, -5.34], [-1.244, 2.518, -4.451], [1.245, 5.038, -4.451], [-3.79, 5.035, -4.451], [1.245, 2.52, -4.45], [1.245, 7.553, -4.451], [3.79, 5.033, -4.452], [-1.245, 7.552, -4.451], [-1.245, 5.038, -4.45], [0.0, 0.0, -3.561], [0.0, 2.518, -3.561], [-2.518, 2.518, -3.561], [-2.518, 5.036, -3.561], [2.518, 2.518, -3.561], [2.518, 5.036, -3.561], [0.0, 5.036, -3.561], [0.0, 7.553, -3.561], [0.0, 1.259, -2.67], [0.0, 3.777, -2.67], [-2.518, 3.777, -2.67], [-2.518, 6.294, -2.67], [2.518, 3.777, -2.67], [2.518, 6.294, -2.67], [0.0, 6.294, -2.67], [0.0, 8.812, -2.67], [-3.777, 3.777, -1.78], [1.259, 1.259, -1.78], [-1.259, 1.259, -1.78], [-1.259, 3.777, -1.78], [-1.259, 6.294, -1.78], [3.777, 3.777, -1.78], [1.259, 3.777, -1.78], [1.259, 6.294, -1.78], [-3.777, 5.036, -0.89], [1.259, 2.518, -0.89], [-1.259, 2.518, -0.89], [-1.259, 5.036, -0.89], [-1.259, 7.553, -0.89], [3.777, 5.036, -0.89], [1.259, 5.036, -0.89], [1.259, 7.553, -0.89], [-2.518, 2.518, 0.0], [-2.518, 5.036, 0.0], [0.0, 0.0, 0.0], [0.0, 2.518, 0.0], [0.0, 5.036, 0.0], [0.0, 7.553, 0.0], [2.518, 2.518, 0.0], [2.518, 5.036, 0.0], [-2.518, 3.777, 0.89], [-2.518, 6.294, 0.89], [0.0, 1.259, 0.89], [0.0, 3.777, 0.89], [0.0, 6.294, 0.89], [0.0, 8.812, 0.89], [2.518, 3.777, 0.89], [2.518, 6.294, 0.89], [-1.259, 1.259, 1.78], [-1.259, 3.777, 1.78], [-3.777, 3.777, 1.78], [1.259, 1.259, 1.78], [1.259, 3.777, 1.78], [1.259, 6.294, 1.78], [-1.259, 6.294, 1.78], [3.777, 3.777, 1.78], [-1.259, 2.518, 2.67], [-1.259, 5.036, 2.67], [-3.777, 5.036, 2.67], [1.259, 2.518, 2.67], [1.259, 5.036, 2.67], [1.259, 7.553, 2.67], [-1.259, 7.553, 2.67], [3.777, 5.036, 2.67], [0.0, 0.0, 3.561], [0.0, 2.518, 3.561], [-2.518, 2.518, 3.561], [-2.518, 5.036, 3.561], [2.518, 2.518, 3.561], [2.518, 5.036, 3.561], [0.0, 5.036, 3.561], [0.0, 7.553, 3.561], [-2.517, 3.763, 4.45], [2.517, 3.763, 4.45], [-0.004, 3.762, 4.452], [-0.001, 6.308, 4.451], [2.516, 6.308, 4.451], [-2.513, 6.309, 4.451], [0.0, 1.273, 4.45], [0.002, 8.799, 4.451], [1.254, 3.763, 5.337], [1.263, 1.275, 5.336], [1.263, 8.797, 5.341], [1.255, 6.308, 5.341], [-1.258, 8.799, 5.336], [-1.263, 3.763, 5.345], [-1.259, 1.274, 5.337], [-1.256, 6.31, 5.346], [1.253, 5.033, 6.179], [3.779, 5.036, 6.171], [-3.767, 5.039, 6.175], [-1.259, 5.036, 6.19], [1.259, 7.553, 6.291], [1.258, 2.519, 6.284], [-1.259, 2.518, 6.288], [-1.258, 7.555, 6.288], [2.508, 5.037, 7.009], [0.015, 10.069, 7.008], [-2.514, 5.036, 7.045], [-0.004, 5.033, 7.043], [2.518, 7.549, 7.215], [0.0, 7.555, 7.215], [-0.003, 2.515, 7.212], [2.519, 2.522, 7.21], [-0.006, 1.172, 8.006], [2.523, 3.864, 8.006], [2.5, 6.196, 8.02], [-2.514, 3.859, 8.041], [-0.008, 6.21, 8.04], [0.006, 3.848, 8.044], [0.016, 8.909, 8.018], [-2.526, 6.224, 8.043], [3.742, 5.81, 8.774], [3.811, 4.26, 8.774], [-1.267, 4.185, 8.864], [-1.254, 5.883, 8.863], [1.29, 4.179, 8.834], [-3.808, 5.893, 8.835], [-3.774, 4.202, 8.863], [1.254, 5.868, 8.862], [1.258, 7.552, 10.543], [-2.726, 5.343, 10.662], [0.201, 4.721, 10.659], [2.929, 3.48, 10.6], [-0.419, 1.551, 10.609], [-0.799, 6.596, 12.198], [-1.728, 3.472, 12.204], [2.301, 5.58, 12.208], [0.208, 9.524, 12.21], [1.256, 2.517, 12.279], [1.253, 7.553, 13.78], [-2.771, 5.522, 13.84], [0.244, 4.55, 13.834], [3.266, 3.537, 13.815], [-0.761, 1.496, 13.815], [1.253, 2.516, 15.412], [0.254, 9.567, 15.394], [-0.757, 6.551, 15.39], [-1.774, 3.52, 15.389], [2.251, 5.537, 15.386], [-0.763, 1.514, 16.988], [3.266, 3.522, 16.991], [-2.772, 5.536, 17.007], [1.252, 7.552, 16.98], [0.239, 4.527, 16.99], [1.256, 2.511, 18.6], [0.242, 9.574, 18.588], [-0.761, 6.535, 18.589], [-1.776, 3.526, 18.595], [2.259, 5.536, 18.569]]}}], "notes_on_the_results": {"notes": ["the search could add or remove atoms at the chemical potentials given, as if from a reservoir, and the interface energy includes what that gained; had the two crystals been their only source, with pure elements left over, the same cells would give 3.57 J/m², or less if those elements reacted in turn"]}, "run_times": ["structure search with the learned potential PET-MAD (213 atoms): 1,149 s on 16 vCPUs (AMD EPYC).", "r²SCAN relaxation in our DFT code (213 atoms): 359 s on 16 vCPUs (AMD EPYC).", "r²SCAN single point in our DFT code (213 atoms): 674 s on 16 vCPUs (AMD EPYC)."]}